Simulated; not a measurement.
{"material": "amorphous H₄₀N₃₀Si₃₀ at 2.188 g/cm³", "nominal_atomic_percent": {"H": 40.0, "N": 30.0, "Si": 30.0}, "how_its_cells_were_made": "Learned potentials (NEPs) cooled 6 melts of about 140 atoms (starting temperature 3500 to 4000 K) at 8 to 31 K/ps, at the stated density. Of several coolings of each, the amorphous one of lowest energy was annealed by the learned potential PET-MAD. The amorphous ones were 6 from the NEP fitted to PBEsol. VASP, in r²SCAN+rVV10 without spin, then relaxed each glass's atoms at 0 K. Springs hindered gas molecules from forming while it was hot. The density is an input. So fast a quench leaves far more dangling bonds than a real film has, and the composition may really crystallise or unmix.", "remarks": ["Some of these results are doubtful; see the notes after them."], "cell": "Number 1 of 6. One cell's values scatter about the glass's.", "atoms_in_the_cell": {"H": 56, "N": 42, "Si": 42}, "structure": {"method": "A learned potential's quench, last relaxed in r²SCAN+rVV10 by our DFT code.", "cubic_cell_side_angstrom": 11.146, "positions_angstrom": {"H": [[3.91, 0.96, 5.07], [2.81, 1.07, 9.1], [3.2, 10.61, 11.02], [0.6, 3.64, 1.63], [10.9, 3.5, 4.97], [9.29, 3.6, 0.44], [4.35, 1.24, 0.06], [5.16, 0.84, 4.01], [11.02, 0.66, 4.71], [8.07, 3.54, 5.13], [5.92, 10.08, 1.82], [10.26, 9.85, 8.93], [8.92, 7.92, 4.53], [8.57, 6.94, 6.61], [8.14, 3.53, 7.55], [1.05, 10.51, 0.16], [3.47, 5.53, 10.53], [5.94, 0.72, 8.83], [2.95, 11.04, 6.99], [8.86, 1.75, 1.08], [2.73, 8.41, 10.14], [7.68, 1.1, 7.06], [0.23, 2.28, 3.19], [3.58, 8.55, 2.56], [0.6, 6.67, 2.12], [4.12, 10.41, 2.37], [10.01, 10.33, 6.82], [1.88, 1.18, 4.86], [4.49, 8.75, 0.66], [0.58, 4.94, 3.68], [10.52, 6.14, 5.64], [7.66, 0.79, 3.82], [1.22, 8.54, 4.33], [9.46, 4.17, 2.68], [2.84, 6.83, 1.06], [3.5, 9.61, 5.46], [6.49, 6.84, 9.13], [2.37, 4.83, 1.94], [5.69, 11.12, 6.42], [2.12, 10.49, 3.8], [6.79, 3.78, 9.47], [0.81, 7.55, 11.03], [0.92, 9.57, 8.0], [6.51, 10.81, 10.91], [9.51, 1.81, 6.65], [10.68, 8.35, 6.44], [1.05, 10.15, 5.72], [7.87, 2.39, 2.22], [10.26, 9.86, 4.54], [8.34, 6.02, 4.14], [5.36, 6.8, 10.78], [6.47, 2.39, 0.23], [3.22, 9.36, 7.42], [7.78, 1.87, 9.69], [6.14, 2.54, 7.4], [1.48, 8.89, 1.79]], "N": [[7.26, 3.16, 2.53], [8.87, 5.14, 9.51], [2.32, 1.05, 1.77], [7.64, 5.77, 3.45], [5.49, 3.59, 4.68], [1.98, 4.94, 8.24], [8.77, 2.09, 9.63], [5.9, 8.34, 6.97], [10.79, 0.06, 2.21], [7.91, 9.91, 5.83], [9.29, 5.95, 1.09], [8.31, 9.97, 2.85], [6.87, 4.96, 0.92], [4.34, 3.65, 8.88], [9.05, 7.89, 10.14], [0.39, 3.18, 5.7], [6.17, 5.09, 7.2], [10.85, 6.41, 8.25], [4.56, 2.84, 2.04], [0.23, 4.68, 10.51], [5.39, 6.43, 5.02], [3.73, 8.68, 5.15], [2.59, 3.15, 11.09], [2.7, 3.51, 4.09], [2.72, 6.47, 3.73], [10.65, 3.51, 8.21], [8.42, 7.45, 7.48], [4.92, 9.49, 9.35], [7.25, 7.85, 1.23], [7.65, 9.84, 8.73], [6.95, 1.17, 4.48], [1.75, 7.07, 6.37], [2.78, 2.42, 6.82], [3.62, 4.9, 6.41], [6.31, 8.37, 3.85], [0.11, 1.76, 0.0], [0.63, 0.94, 7.48], [10.06, 8.54, 1.45], [4.09, 7.0, 8.07], [9.19, 10.71, 11.12], [5.12, 6.44, 2.23], [4.15, 1.11, 4.09]], "Si": [[10.29, 1.28, 3.52], [3.08, 0.09, 2.98], [6.88, 9.13, 2.39], [5.94, 3.71, 8.28], [9.08, 9.61, 9.77], [0.8, 0.53, 1.05], [9.59, 10.17, 1.64], [6.26, 10.57, 9.47], [5.17, 4.93, 5.75], [3.98, 4.14, 10.54], [0.89, 3.33, 0.22], [2.82, 6.13, 7.3], [9.25, 6.73, 8.87], [0.06, 6.99, 6.67], [6.2, 6.63, 3.54], [8.87, 9.4, 4.43], [7.07, 2.92, 4.24], [0.5, 7.88, 1.3], [5.8, 6.62, 7.87], [7.1, 0.31, 5.97], [9.02, 3.56, 8.73], [0.39, 4.89, 8.79], [6.14, 6.51, 0.84], [5.33, 8.11, 5.24], [3.78, 9.32, 10.65], [3.46, 2.05, 0.92], [9.73, 4.9, 11.02], [8.89, 7.53, 0.71], [3.16, 3.81, 7.66], [4.37, 8.69, 7.97], [0.31, 10.46, 6.96], [9.55, 1.33, 11.0], [1.9, 2.58, 5.29], [5.89, 3.51, 1.02], [10.83, 2.32, 7.01], [3.54, 7.1, 2.33], [7.59, 8.96, 7.25], [2.33, 1.03, 7.71], [8.22, 4.79, 2.13], [2.01, 4.93, 3.37], [2.31, 7.7, 4.86], [4.24, 2.93, 3.69]]}}, "density": {"method": "It's an input.", "g_per_cm3": 2.19}, "pressure": {"method": "The static pressure at that density, in r²SCAN+rVV10 by our DFT code.", "known_error": "It was within 1.5 GPa of VASP's in 19 films. It depends on the quench, and isn't a prediction of a deposited film's stress.", "gpa": 2.6}, "thermal_conductivity": {"method": "Calculated by the harmonic theory of Allen and Feldman, in r²SCAN+rVV10 without spin, by our plane-wave PAW DFT code. That relaxed the cell's atoms again at its volume, to 0.003 eV/Å, and found its force constants by perturbation theory, at 500 eV and the k-point (¼, ¼, ¼). They were interpolated to 4×4×4 wavevectors, with the long-ranged forces of the Born charges. A mode's diffusivity sums its couplings to the others by the heat flux, and we gave that sum's delta function a Gaussian's standard deviation of 1.8 meV, which is four spacings of the lower half of the modes. The modes have Bose–Einstein statistics, and the structure is frozen at every temperature. Anharmonicity, the long free paths of sound waves, any electrons' heat and a film's interfaces are left out.", "known_error": "It failed its check, and can read far too low. For 17 films of silicon nitride, silicon and carbon at room temperature, it gave a median 0.7 of the measured value, and 0.4 to 1.0 for eight in ten. It told them apart no better than one constant does. Hydrogenated silicon came out at a third of the measured value, and a bulk diamond-like carbon at under a tenth. Three carbon films read 0.8 to 1.5 at room temperature, and 0.4 to 0.9 at 100 K.", "at_300_k_w_per_m_k": 0.725, "along_x_y_and_z_at_300_k_w_per_m_k": [0.722, 0.699, 0.756], "by_temperature_w_per_m_k": {"100 K": 0.326, "150 K": 0.468, "200 K": 0.573, "250 K": 0.657, "300 K": 0.725, "400 K": 0.825, "500 K": 0.889, "600 K": 0.932}}, "dielectric_response": {"method": "Perturbation theory in r²SCAN+rVV10 by our DFT code, on a shifted 2×2×2 mesh, with the ions' part from the harmonic modes at Γ. One soft mode can dominate that part in a cell.", "known_error": "These weren't checked against measurements, and defect levels in a quenched cell's gap can inflate them. In 16 cells the electronic constant was a median 7% above that of a method in VASP, and the static one 11%.", "electronic_dielectric_constant": 3.68, "static_dielectric_constant": 6.72, "mean_born_charges_e": {"H": -0.32, "N": -2.29, "Si": 2.72}}, "notes_on_the_results": {"remarks": ["The cells together hold free molecules, which a real film might lose: 1 H4Si."]}, "run_times": ["r²SCAN+rVV10 relaxation, perturbation theory with a field and Allen–Feldman sums in our DFT code (140 atoms): 998 s on 16 vCPUs (AMD EPYC)."]}